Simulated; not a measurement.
{"formula": "C8H8N2Se", "space_group": "P2_1/c", "property": "electric field gradients and quadrupole couplings", "method": {"name": "r²SCAN+rVV10", "program": "dft", "known_error": "In our tests on 74 crystals, 83 quadrupole couplings of various elements lay typically 10% from the measured ones, and within 25% four times in five, though small ones can be far off."}, "notes": ["The gradients are for atoms at rest. Vzz is the tensor's principal value of largest size. A coupling is the size of eQVzz/h, for the isotope's tabulated quadrupole moment Q (Stone, IAEA, INDC(NDS)-0833, 2021). A site's number counts its element's sites in the structure's order.", "Our tests had no ²H, and no ¹⁴N in a molecule. Where water or a CH₃, NH₃ or NH₄ group turns, a measured coupling is an average, and can be far smaller.", "The remaining notes are on the crystal's structure and ground state.", "In a crystal of molecules, the gap in r²SCAN+rVV10 was typically 35 to 45% narrower than by G₀W₀ in our tests."], "structure": {"cell": {"a": 9.849, "b": 5.831, "c": 15.737, "beta": 122.02}, "sites": [["C", "4e", 0.0052, 0.0965, 0.4068], ["C", "4e", 0.0553, 0.1798, 0.2032], ["C", "4e", 0.0938, 0.7263, 0.3819], ["C", "4e", 0.1234, 0.5693, 0.9356], ["C", "4e", 0.1443, 0.5479, 0.1766], ["C", "4e", 0.1731, 0.1551, 0.7315], ["C", "4e", 0.403, 0.5425, 0.3012], ["C", "4e", 0.4152, 0.1704, 0.3817], ["H", "4e", 0.0275, 0.2533, 0.4493], ["H", "4e", 0.0778, 0.0214, 0.2446], ["H", "4e", 0.1888, 0.6002, 0.4083], ["H", "4e", 0.2403, 0.5401, 1.0023], ["H", "4e", 0.313, 0.692, 0.6952], ["H", "4e", 0.3268, 0.0635, 0.3843], ["H", "4e", 0.4848, 0.0659, 0.3605], ["H", "4e", 0.4945, 0.2536, 0.9553], ["N", "4e", 0.2879, 0.6652, 0.2226], ["N", "4e", 0.332, 0.1487, 0.8094], ["Se", "4e", 0.3839, 0.1167, 0.1193]], "relaxed_in": "r²SCAN+rVV10", "starting_structure": "a measured one from the Crystallography Open Database"}, "values": {"sites": {"C1": {"Vzz_1e21_V_per_m2": 2.18, "asymmetry": 0.36}, "C2": {"Vzz_1e21_V_per_m2": 2.25, "asymmetry": 0.35}, "C3": {"Vzz_1e21_V_per_m2": 2.68, "asymmetry": 0.06}, "C4": {"Vzz_1e21_V_per_m2": 2.65, "asymmetry": 0.07}, "C5": {"Vzz_1e21_V_per_m2": -2.57, "asymmetry": 0.18}, "C6": {"Vzz_1e21_V_per_m2": -2.58, "asymmetry": 0.22}, "C7": {"Vzz_1e21_V_per_m2": -1.68, "asymmetry": 0.65}, "C8": {"Vzz_1e21_V_per_m2": 3.74, "asymmetry": 0.01}, "H1": {"Vzz_1e21_V_per_m2": 2.89, "asymmetry": 0.07, "isotope": "2H", "quadrupole_coupling_size_MHz": 0.2, "highest_NQR_line_MHz": 0.154}, "H2": {"Vzz_1e21_V_per_m2": 2.86, "asymmetry": 0.07, "isotope": "2H", "quadrupole_coupling_size_MHz": 0.198, "highest_NQR_line_MHz": 0.152}, "H3": {"Vzz_1e21_V_per_m2": 2.85, "asymmetry": 0.07, "isotope": "2H", "quadrupole_coupling_size_MHz": 0.197, "highest_NQR_line_MHz": 0.151}, "H4": {"Vzz_1e21_V_per_m2": 2.86, "asymmetry": 0.06, "isotope": "2H", "quadrupole_coupling_size_MHz": 0.198, "highest_NQR_line_MHz": 0.151}, "H5": {"Vzz_1e21_V_per_m2": 3.0, "asymmetry": 0.17, "isotope": "2H", "quadrupole_coupling_size_MHz": 0.207, "highest_NQR_line_MHz": 0.164}, "H6": {"Vzz_1e21_V_per_m2": 2.76, "asymmetry": 0.09, "isotope": "2H", "quadrupole_coupling_size_MHz": 0.19, "highest_NQR_line_MHz": 0.147}, "H7": {"Vzz_1e21_V_per_m2": 2.63, "asymmetry": 0.06, "isotope": "2H", "quadrupole_coupling_size_MHz": 0.182, "highest_NQR_line_MHz": 0.139}, "H8": {"Vzz_1e21_V_per_m2": 2.74, "asymmetry": 0.09, "isotope": "2H", "quadrupole_coupling_size_MHz": 0.19, "highest_NQR_line_MHz": 0.146}, "N1": {"Vzz_1e21_V_per_m2": -6.1, "asymmetry": 0.38, "Vzz_axis": "at 88° to the line to its nearest atom, an H", "isotope": "14N", "quadrupole_coupling_size_MHz": 3.02, "highest_NQR_line_MHz": 2.55}, "N2": {"Vzz_1e21_V_per_m2": -6.74, "asymmetry": 0.06, "Vzz_axis": "at 87° to its shortest bond (to C)", "isotope": "14N", "quadrupole_coupling_size_MHz": 3.33, "highest_NQR_line_MHz": 2.54}, "Se": {"Vzz_1e21_V_per_m2": 54.9, "asymmetry": 0.47}}}, "ground_state": {"method": "r²SCAN+rVV10", "program": "dft", "energy_above_hull_meV_per_atom": 157, "magnetic_order": "none"}, "notes_on_the_results": {"notes": ["By Löwdin's projections, N1's p orbital along the axis of Vzz holds 1.54 electrons, and the two across it 1.24 each on average; N2's p orbital along the axis of Vzz holds 1.50 electrons, and the two across it 1.18 each on average. These counts move charge from anions to cations, so they compare only between sites with like neighbours, and to about 0.03 electron. In our tests such counts followed large changes of a gradient, but not always those of about 10%."]}, "run_times": {"this_property": ["r²SCAN+rVV10 single point with electric field gradients (76 atoms, 60 k-points): 20 s on 16 vCPUs (AMD EPYC).", "r²SCAN+rVV10 single point (76 atoms, 60 k-points): 85 s on 16 vCPUs (Intel Xeon).", "Together these used 28 vCPU-minutes."]}}